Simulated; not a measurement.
{"series": "Films of PtIn2 (space group Fm-3m) with diffuse faces", "what_changes": "the face and the current's direction", "about": "These values are gathered from the members' own records, and the series may have further members that aren't given here. A pair of members is compared in the methods that have both. The methods disagree on it if two put it in opposite orders, each by more than any stated margin, and it's otherwise too close to tell if one is within that margin. Signs are counted likewise. A percentage is null where the mean size is within the margin. Agreement between methods doesn't show that they're right.", "quantities": [{"quantity": "the resistivity at 10 nm and 295 K, in µΩ cm", "methods_and_checks": ["Plane-wave PAW DFT, on perfect crystals, each at its functional's own 0 K lattice. Each film or square line is a flawless single crystal at 295 K, with the bulk's bands, and with walls that are assumed to scatter every electron diffusely. Grain boundaries, liners, surface states and confinement are left out, so the narrowest widths only show that model's limit. It's solved in the relaxation-time approximation, in which each state takes the transport time of the nearest patch of the Fermi surface in the bulk's full Boltzmann solution for scattering by phonons. A mean is over 192 evenly spread orientations, as for long grains in series. This model passed its lab check on elemental metals' films. With diffuse faces the main method differed from 16 measured rises in resistivity of thin single-crystal films, of 6 elemental metals and nearly all from one laboratory, by 39% on average (12 too low), where our limit for passing is 50%, and gave about half of the one magnet's. It differed from 12 less certain values by a factor of 1.5 on average. An earlier study of this model missed a stricter limit on more films. Lines are unchecked. No compound has a firm check. The indices count a conventional cell whose a, b and c are 6.41, 6.41 and 6.41 Å."], "members": [{"member": "(001), with the current along [110]", "r²SCAN": 10.9, "PBEsol": 10.8, "RPBE": 12.5, "r²SCAN with spin–orbit coupling": 11.4}, {"member": "(001), with the current at right angles to [110]", "r²SCAN": 10.9, "PBEsol": 10.8, "RPBE": 12.5, "r²SCAN with spin–orbit coupling": 11.4}, {"member": "(110), with the current along [1-10]", "r²SCAN": 8.75, "PBEsol": 8.67, "RPBE": 10.5, "r²SCAN with spin–orbit coupling": 9.64}, {"member": "(110), with the current at right angles to [1-10]", "r²SCAN": 9.49, "PBEsol": 9.35, "RPBE": 11.1, "r²SCAN with spin–orbit coupling": 10.2}, {"member": "(111), with the current along [10-1]", "r²SCAN": 10.7, "PBEsol": 10.6, "RPBE": 12.2, "r²SCAN with spin–orbit coupling": 11.5}, {"member": "(111), with the current at right angles to [10-1]", "r²SCAN": 10.7, "PBEsol": 10.6, "RPBE": 12.2, "r²SCAN with spin–orbit coupling": 11.5}], "agreement": {"margin": 0.1, "all methods": {"on_each_member's_sign": {"agree": 6, "disagree": 0}, "on_each_pair's_order": {"agree": 9, "disagree": 0, "too_close_to_tell": 6}}, "PBEsol against r²SCAN": {"on_each_member's_sign": {"agree": 6, "disagree": 0}, "on_each_pair's_order": {"agree": 13, "disagree": 0, "too_close_to_tell": 2}, "mean_difference": -0.103, "mean_absolute_difference_as_percent_of_the_mean_size": 1.0, "mean_absolute_difference_in_changes_between_members_as_percent_of_their_mean_size": 2.0}, "RPBE against r²SCAN": {"on_each_member's_sign": {"agree": 6, "disagree": 0}, "on_each_pair's_order": {"agree": 13, "disagree": 0, "too_close_to_tell": 2}, "mean_difference": 1.59, "mean_absolute_difference_as_percent_of_the_mean_size": 15.6, "mean_absolute_difference_in_changes_between_members_as_percent_of_their_mean_size": 10.5}, "r²SCAN with spin–orbit coupling against r²SCAN": {"on_each_member's_sign": {"agree": 6, "disagree": 0}, "on_each_pair's_order": {"agree": 9, "disagree": 0, "too_close_to_tell": 6}, "mean_difference": 0.7, "mean_absolute_difference_as_percent_of_the_mean_size": 6.8, "mean_absolute_difference_in_changes_between_members_as_percent_of_their_mean_size": 19.6}}}]}